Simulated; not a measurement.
{"formula": "Sr11Ca4", "space_group": "P4_2/mnm", "property": "electric field gradients and quadrupole couplings", "method": {"name": "r²SCAN", "program": "dft", "known_error": "In our tests on 74 crystals, none a known magnet or with a U, 83 quadrupole couplings lay typically 10% from the measured ones, but small ones can be far off, and in four salts with nearly degenerate d orbitals Fe's Mössbauer splittings were mostly 1.6 to 3 times too large."}, "notes": ["The gradients are for atoms at rest. Vzz is the tensor's principal value of largest size. A coupling is the size of eQVzz/h, for the isotope's tabulated quadrupole moment Q (Stone, IAEA, INDC(NDS)-0833, 2021). A site's number counts its element's sites in the structure's order."], "caution": "Some of these results are doubtful; see the notes after them.", "values": {"sites": {"Sr1": {"Vzz_1e21_V_per_m2": 2.42, "asymmetry": 0.43, "isotope": "87Sr", "quadrupole_coupling_size_MHz": 17.8, "highest_NQR_line_MHz": 2.93}, "Sr2": {"Vzz_1e21_V_per_m2": -0.96, "asymmetry": 0.41, "isotope": "87Sr", "quadrupole_coupling_size_MHz": 7.07, "highest_NQR_line_MHz": 1.16}, "Sr3": {"Vzz_1e21_V_per_m2": 1.04, "asymmetry": 0.51, "isotope": "87Sr", "quadrupole_coupling_size_MHz": 7.67, "highest_NQR_line_MHz": 1.25}, "Sr4": {"Vzz_1e21_V_per_m2": 4.03, "asymmetry": 0.27, "isotope": "87Sr", "quadrupole_coupling_size_MHz": 29.7, "highest_NQR_line_MHz": 4.92}, "Ca": {"Vzz_1e21_V_per_m2": 0.72, "asymmetry": 0.29, "Vzz_axis": "at right angles to c (along its bonds to Ca and Sr)", "isotope": "43Ca", "quadrupole_coupling_size_MHz": 0.705, "highest_NQR_line_MHz": 0.15}}}, "structure": {"cell": {"a": 14.484, "c": 7.681}, "sites": [["Sr", "2a", 0, 0, 0], ["Sr", "4f", 0.3943, 0.3943, 0], ["Sr", "8i", 0.0637, 0.7315, 0], ["Sr", "8j", 0.185, 0.185, 0.25], ["Ca", "8i", 0.1284, 0.4652, 0]], "relaxed_in": "r²SCAN", "starting_structure": "a calculated one from the Alexandria database"}, "ground_state": {"method": "r²SCAN", "program": "dft", "energy_above_hull_meV_per_atom": 59, "magnetic_order": "ferrimagnetic", "kind_of_order_is_decided_in_this_method": false}, "notes_on_the_results": {"notes": ["The run for the nuclei lost most of the crystal's weak moments, so its values aren't those of the magnetic state.", "At Sr1, Sr2, Sr3 and Sr4, a coarser mesh of k-points may change the gradient by up to a quarter, or by 0.04 × 10²¹ V/m² where it is small.", "The remaining notes are on the crystal's structure and ground state.", "The magnetic order is undecided, since a rougher run with opposed spins, which are slight within the atomic spheres, ended near or below parallel spins and wasn't followed up. DFT often gives a metal weak moments that the real one lacks, so this one's may not be real."]}, "run_times": {"this_property": ["r²SCAN single point with electric field gradients, 2 runs (30 atoms, spin-polarised): 6.2 min (32 k-points) and 9.7 min (72 k-points) on 16 vCPUs."]}}